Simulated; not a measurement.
{"formula": "TiVW", "space_group": "Imma", "property": "optical response and colour of a metal", "method": {"name": "r²SCAN", "program": "dft", "known_error": "In our tests on 21 metals, its reflectance near 633 nm missed the measured one by 4 percentage points in the median, but by 19 to 28 in copper, TiN and AuAl₂, and in an earlier test by 38 in VN."}, "notes": ["The spectrum is that of independent particles, without local fields or spin–orbit coupling. The free electrons' damping isn't calculated, but taken as 0.1 eV. The transitions between bands are smeared by 0.1 eV, and their lifetimes, which would smooth peaks and dips, are left out.", "A reflectance is a flat surface's at normal incidence, and the colour is that of its mirror reflection in daylight. They and ε are means over polarisations. The film is free-standing and has that mean ε, and the sunlight is AM1.5G. The sphere is far smaller than the wavelength, and a value for a range is a mean over photon energy.", "The lowest plasmon is taken as the first energy at which ε₁ rises through zero with an ε₂ under 2, or under 5 if that zero is sharp. The strongest peak of energy loss can lie far higher. Over 8 eV ε₁ often grazes zero, so the plasmon can be many eV wide, and another zero could have counted. Its energy hasn't been tested against measurement."], "structure": {"cell": {"a": 5.199, "b": 5.075, "c": 7.218}, "sites": [["Ti", "4e", 0, 0.25, 0.6247], ["V", "4a", 0, 0, 0], ["W", "4c", 0.25, 0.25, 0.25]], "relaxed_in": "r²SCAN", "starting_structure": "a guess, made by putting other elements into a structure that a learned potential had relaxed, and scaling its cell"}, "values": {"unscreened_plasma_energy_of_free_electrons_eV": 4.05, "least_unscreened_plasma_energy_over_polarisations_eV": 3.68, "polarisation_of_plasmon_and_onset": "along a", "lowest_plasmon_eV": 10.61, "interband_onset_eV": null, "reflectance_percent": {"450 nm": 55, "550 nm": 61, "633 nm": 62, "650 nm": 63}, "permittivity_at_633_nm": {"ε1": -0.41, "ε2": 35}, "interband_ε2": {"0.5 eV": 61, "0.75 eV": 55, "1 eV": 44, "1.25 eV": 40, "1.5 eV": 38, "2 eV": 34, "3 eV": 22, "5 eV": 12}, "plasmonic_quality_−ε1/ε2_at_633_nm": 0.01, "colour_CIELAB": {"L*": 82, "a*": 0, "b*": 5, "C*": 5}, "sunlight_absorbed_by_an_opaque_piece_percent": 38, "daylight_through_a_10_nm_film_percent": 14, "width_of_hyperbolic_range_eV": 0.0, "absorption_of_a_small_sphere_in_water_um2_per_um3": {"400 to 700 nm": 10, "700 to 1350 nm": 3.4}, "mean_interband_ε2_from_800_to_2500_nm": 46}, "ground_state": {"method": "r²SCAN", "program": "dft", "energy_above_hull_meV_per_atom": 78, "magnetic_order": "none"}, "notes_on_the_results": {"notes": ["The free electrons' plasma energy is 4.05 eV (4.6 along a, 3.7 along b and 3.8 along c). The plasmon is given for light polarised along a, where the crystal conducts best. That polarisation's ε₁ first rises through zero at 1.29 eV, but with an ε₂ of 34 that is too damped to count as a plasmon. The lowest zero that is sharp, or has little loss, is the plasmon at 10.61 eV.", "For light polarised along a, the ε₂ of the transitions between bands is already over 1 at 0.3 eV, the lowest energy that is looked at, so no onset is given. A clear window, in which it stays under 1 just above the plasmon, is looked for only where the plasmon lies under 5 eV.", "At 633 nm, by axis, ε is −2.0 + 31i along a, −0.10 + 38i along b and 0.91 + 36i along c.", "The absorption of a small sphere of it in water has no strong, clear peak between 0.5 and 5 eV, but rises to 36 μm² per μm³ by 5 eV. The sphere's plasmon needs ε₁ near −3.5 and a small ε₂.", "From 0.61 eV to 1.29 eV, ε₁ is negative for one polarisation and positive for another, and that is the widest of several such stretches. But to count as hyperbolic it has to be larger in size than ε₂ in both, and no such range is 0.05 eV wide. Within that stretch it comes nearest at 1.08 eV, where ε is −10 + 44i along a, 18 + 44i along b and 5.4 + 43i along c."]}, "run_times": {"this_property": ["r²SCAN single point with independent-particle optics (6 atoms, 600 k-points, 100 bands, k·p interpolation between the k-points): 89 s on 4 vCPUs (Intel Xeon)."]}}